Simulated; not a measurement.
{"material": "amorphous Si₅₇C₂₈N₁₅ at 2.334 g/cm³", "family": "covalent amorphous films", "design": {"base": "Si", "second": "C", "second_percent": 28, "third": "N", "third_percent": 15, "fourth": null, "fourth_percent": 0, "packing": 89}, "nominal_atomic_percent": {"C": 28.0, "N": 15.0, "Si": 57.0}, "method": "One cell of this glass, which learned potentials quenched from the melt and DFT then relaxed. One cell's values scatter about the glass's. Springs hindered gas molecules from forming while it was hot, and where there is Si they also hinder any O from bonding to C or H. The density is an input. So fast a quench leaves far more dangling bonds than a real film has, and the composition may really crystallise or unmix. VASP then calculated the cells in r²SCAN+rVV10 at one k-point, without spin. A cell counts as relaxed if no force is over 0.15 eV/Å. A learned potential proposes how the ions follow a strain or a field, and directions in which it slides are pinned. That can leave one cell's modulus a fifth too high. The moduli are Voigt's averages, an upper bound. Neighbours are counted within 0.4 Å of the sum of their covalent radii but not across four-membered rings, and their means are over the atoms other than hydrogen. The mean bond length averages each kind of bond's median, and leaves out bonds to hydrogen. The formation energy is from the elements' crystals and molecules, whose runs had their own cutoff and k-meshes, with no correction. The electrons' responses are plain r²SCAN's. The spectrum is of independent electrons on a finer mesh, with the empty bands raised by HSE06's shift. The index is at 633 nm, from ε∞ in a finite field, with that spectrum's dispersion. A defect's absorption can pull a cell's index below √ε∞.", "check_against_measurements": {"summary": "Against measurements on deposited films, at their measured densities, this method's mean error, and its root-mean-square error in a change, were: Young's modulus 15% high and 31% (9 cases, and 4 with no value); index 31% high and 76% (10 cases, and 7 with no value); dielectric constant κ 4% low and 23% (13 cases, and 1 with no value). Over amorphous materials of all sorts, they were 1% high and 2% for 50 bond lengths, and 1% high and 13% for 53 coordination numbers. The index did no better than predicting no change. No formation energy or thermal conductivity was compared.", "properties": {"Young's modulus": {"bar": "missed, with an error in a change of 31%, against a bar of 22% and 143% for predicting no change", "least_change_taken_as_resolved": "37%"}, "dielectric constant κ": {"bar": "missed, with an error in a change of 23%, against a bar of 15% and 40% for predicting no change", "least_change_taken_as_resolved": "27%"}, "mean bond length": {"bar": "missed, with an error in a change of 2.7% among films, against a bar of 2% and 22% for predicting no change", "least_change_taken_as_resolved": "4%"}, "mean coordination number": {"bar": "missed, with an error in a change of 13% (15% among films), against a bar of 10% and 69% for predicting no change", "least_change_taken_as_resolved": "17%"}}, "failed": {"refractive index": "an error in a change of 76%, against a bar of 3.5% and 18% for predicting no change"}}, "atoms_in_the_cell": {"C": 27, "N": 14, "Si": 55}, "density_g_per_cm3": 2.334, "youngs_modulus_gpa": 155.825, "mean_coordination": 3.708, "mean_bond_length_angstrom": 1.975, "formation_energy_ev_per_atom": 0.007, "pressure_gpa": -7.961, "static_dielectric_constant": 12.096, "refractive_index": 3.054, "bulk_modulus_gpa": 73.364, "shear_modulus_gpa": 67.987, "electronic_dielectric_constant": 7.994, "hse06_gap_between_levels_at_gamma_ev": 0.882, "failures": [], "structure_from_the_learned_potential": {"cubic_cell_side_angstrom": 11.368, "positions_angstrom": {"C": [[8.645, 3.448, 9.74], [11.352, 9.698, 3.647], [2.45, 8.338, 5.258], [1.865, 3.188, 6.987], [5.475, 9.631, 8.035], [9.531, 0.823, 10.499], [2.568, 4.813, 9.542], [6.372, 0.898, 9.33], [8.89, 5.277, 5.674], [8.585, 10.517, 7.871], [3.632, 5.761, 6.827], [1.077, 7.08, 8.303], [9.52, 0.376, 5.037], [8.101, 3.012, 3.746], [11.081, 9.285, 6.614], [10.407, 1.661, 7.57], [10.164, 0.859, 2.44], [7.699, 2.114, 0.902], [0.522, 2.657, 9.821], [7.874, 2.437, 6.886], [3.524, 0.721, 7.79], [11.118, 3.091, 4.833], [9.299, 7.242, 8.097], [10.739, 4.475, 7.778], [0.99, 10.255, 0.703], [4.919, 3.26, 7.986], [1.129, 0.373, 5.964]], "N": [[1.845, 0.52, 2.934], [0.702, 11.179, 9.117], [11.006, 5.452, 10.249], [6.867, 7.287, 6.152], [3.386, 7.715, 9.486], [3.652, 10.653, 10.186], [0.728, 5.658, 5.624], [5.85, 4.097, 10.632], [10.557, 3.251, 0.787], [6.82, 5.381, 8.112], [3.631, 2.207, 10.348], [2.445, 9.565, 7.774], [2.594, 3.992, 4.375], [6.105, 4.567, 5.586]], "Si": [[1.022, 3.953, 3.553], [9.696, 8.856, 3.044], [7.686, 3.725, 5.455], [9.165, 10.38, 9.985], [1.133, 3.798, 8.539], [8.76, 11.13, 3.367], [0.337, 6.162, 3.928], [2.459, 11.244, 0.047], [1.644, 7.815, 10.113], [10.665, 4.673, 5.951], [5.361, 4.806, 7.124], [10.449, 3.82, 10.514], [3.736, 9.324, 8.942], [9.832, 2.005, 4.013], [6.434, 3.577, 1.003], [7.847, 1.721, 10.424], [10.982, 1.169, 9.248], [9.363, 3.152, 7.978], [4.217, 9.534, 2.545], [2.793, 6.329, 8.473], [3.449, 0.331, 2.061], [5.618, 8.358, 6.648], [10.775, 6.193, 8.558], [0.45, 2.075, 6.294], [0.397, 11.071, 2.356], [1.279, 5.519, 10.952], [2.211, 4.719, 5.933], [1.843, 11.163, 7.701], [4.943, 2.162, 2.584], [1.324, 8.323, 3.664], [9.63, 8.94, 7.54], [2.099, 8.75, 1.362], [7.221, 1.585, 2.734], [9.621, 1.756, 0.911], [8.991, 0.737, 6.775], [4.202, 3.701, 9.722], [2.415, 0.549, 4.588], [11.094, 10.589, 5.341], [4.869, 11.139, 6.819], [0.287, 9.845, 10.3], [3.633, 9.878, 4.866], [3.687, 2.584, 4.604], [1.94, 2.092, 10.992], [3.939, 7.18, 5.593], [9.3, 6.355, 3.996], [6.116, 6.121, 4.705], [7.72, 4.817, 2.876], [6.983, 10.486, 8.851], [6.265, 1.863, 7.665], [4.318, 0.792, 9.532], [0.93, 3.567, 1.22], [7.125, 4.475, 9.522], [3.561, 2.401, 6.997], [8.063, 6.374, 7.09], [1.306, 8.448, 6.964]]}}, "structure_relaxed_by_dft": {"cubic_cell_side_angstrom": 11.368, "positions_angstrom": {"C": [[8.637, 3.429, 9.734], [11.366, 9.725, 3.652], [2.445, 8.312, 5.288], [1.864, 3.187, 6.997], [5.467, 9.621, 8.051], [9.526, 0.81, 10.487], [2.577, 4.8, 9.542], [6.372, 0.892, 9.337], [8.885, 5.244, 5.687], [8.606, 10.518, 7.882], [3.663, 5.744, 6.835], [1.069, 7.05, 8.262], [9.532, 0.378, 5.031], [8.116, 3.004, 3.725], [11.077, 9.273, 6.593], [10.418, 1.657, 7.559], [10.177, 0.852, 2.43], [7.696, 2.108, 0.891], [0.495, 2.652, 9.822], [7.883, 2.415, 6.882], [3.525, 0.718, 7.799], [11.129, 3.101, 4.81], [9.292, 7.238, 8.091], [10.735, 4.454, 7.758], [1.064, 10.234, 0.728], [4.928, 3.243, 8.001], [1.138, 0.379, 5.98]], "N": [[1.827, 0.626, 2.941], [0.701, 11.161, 9.134], [10.995, 5.437, 10.211], [6.839, 7.249, 6.153], [3.345, 7.721, 9.481], [3.651, 10.664, 10.182], [0.742, 5.652, 5.634], [5.858, 4.107, 10.65], [10.552, 3.26, 0.789], [6.815, 5.359, 8.103], [3.622, 2.205, 10.344], [2.443, 9.56, 7.761], [2.598, 3.975, 4.38], [6.119, 4.553, 5.584]], "Si": [[1.022, 3.953, 3.543], [9.722, 8.844, 2.892], [7.7, 3.702, 5.446], [9.17, 10.366, 9.967], [1.123, 3.793, 8.546], [8.801, 11.096, 3.361], [0.326, 6.163, 3.937], [2.468, 11.279, 0.039], [1.577, 7.779, 10.009], [10.668, 4.671, 5.93], [5.371, 4.78, 7.123], [10.428, 3.817, 10.512], [3.72, 9.323, 8.955], [9.848, 2.0, 4.004], [6.46, 3.599, 1.01], [7.838, 1.712, 10.427], [10.972, 1.157, 9.237], [9.359, 3.142, 7.976], [3.84, 9.763, 2.692], [2.804, 6.309, 8.461], [3.404, 0.565, 2.024], [5.616, 8.323, 6.683], [10.759, 6.174, 8.528], [0.451, 2.085, 6.287], [0.41, 11.089, 2.363], [1.275, 5.547, 10.912], [2.212, 4.713, 5.94], [1.84, 11.163, 7.713], [4.986, 2.234, 2.613], [1.286, 8.314, 3.711], [9.618, 8.93, 7.514], [2.121, 8.703, 1.508], [7.245, 1.547, 2.715], [9.631, 1.748, 0.904], [9.007, 0.723, 6.766], [4.214, 3.701, 9.734], [2.415, 0.548, 4.6], [11.094, 10.594, 5.332], [4.871, 11.128, 6.843], [0.306, 9.837, 10.335], [3.617, 9.865, 5.012], [3.707, 2.587, 4.621], [1.919, 2.107, 10.973], [3.937, 7.163, 5.591], [9.279, 6.396, 4.007], [6.131, 6.109, 4.713], [7.803, 4.793, 2.854], [7.007, 10.464, 8.886], [6.279, 1.847, 7.674], [4.337, 0.796, 9.533], [0.929, 3.587, 1.197], [7.133, 4.485, 9.532], [3.563, 2.407, 7.008], [8.07, 6.343, 7.089], [1.302, 8.431, 6.951]]}}, "run_times": ["melt and quenches on learned NEPs in LAMMPS, and an anneal on PET-MAD-S 1.6, 6 runs (96 to 104 atoms): 2,475 to 3,614 s each on 4 vCPUs (AMD EPYC, Intel Xeon).", "r²SCAN+rVV10 relaxation in VASP, 6 runs (96 to 104 atoms): 271 to 643 s each on 16 vCPUs (AMD EPYC, Intel Xeon).", "r²SCAN response to a field in VASP, 4 runs (96 to 104 atoms): 1,074 to 3,104 s each on 16 vCPUs (AMD EPYC, Intel Xeon).", "r²SCAN response to a field in VASP (again, by damped steps, as the Born charges had missed their sum rule), 3 runs (96 to 104 atoms): 3,156 to 12,966 s each on 16 vCPUs (AMD EPYC).", "r²SCAN+rVV10 force constants in VASP, 4 runs (96 to 104 atoms): 493 to 786 s each on 16 vCPUs (AMD EPYC).", "r²SCAN+rVV10 elastic constants in VASP, 6 runs (96 to 104 atoms): 583 to 1,402 s each on 16 vCPUs (AMD EPYC, Intel Xeon).", "HSE06 levels in VASP, 4 runs (96 to 104 atoms): 102 to 154 s each on 16 vCPUs (AMD EPYC, Intel Xeon).", "r²SCAN optical spectrum in VASP, 4 runs (96 to 104 atoms): 344 to 863 s each on 16 vCPUs (AMD EPYC, Intel Xeon)."]}